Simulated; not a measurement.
{"formula": "SrZnPoO5", "space_group": "C2/c", "property": "relaxed structure and formation energy", "method": {"name": "r²SCAN", "program": "our DFT code", "known_error": "On oxides and halides in our tests, it missed measured formation enthalpies by 0.07 eV per atom and volumes by 1% on average."}, "notes": ["A learned potential took the relaxation's first steps, and DFT finished it. No distortion of lower symmetry was looked for, except any that an order of spins or orbitals brings, so the crystal may be unstable against one.", "The values with spin–orbit coupling rest on a further run, with no atom moved. All the others leave it out. In our tests on six compounds, our DFT code and VASP differed by 0.01 eV per atom on average in the coupling's effect on the formation energy.", "The hull is built from a list of measured and predicted phases of these elements, in the same method. Most of those were relaxed by a learned potential and then loosely by DFT, which in a few left the potential's cell as it was.", "Without spin–orbit coupling, which lowers free atoms of Tl, Pb, Bi and Po, the cohesive energy is too high.", "The density takes Po's mass number as 209.", "A label such as O1 counts that element's sites, in the structure's order.", "Our list of phases has no other structure of this formula, so none was compared.", "Nearly all the compounds of Po from which the hull is built are copies of like elements' compounds, so a missing competing phase is likelier than usual.", "Polonium has no stable isotope, so this crystal is radioactive.", "The gap of an oxide of Zn, Cd, In or tetravalent Sn in r²SCAN is often half the real one."], "values": {"formation_energy_eV_per_atom": -1.641, "energy_above_hull_meV_per_atom": 18, "cohesive_energy_eV_per_atom": 4.1, "band_gap_eV": 1.06, "gap_is_direct": false, "least_direct_gap_eV": 1.07, "density_g_per_cm3": 6.23, "volume_Å3_per_atom": 14.72, "magnetic_order": "none", "formation_energy_with_spin_orbit_eV_per_atom": -1.549, "band_gap_with_spin_orbit_eV": 1.09, "least_direct_gap_with_spin_orbit_eV": 1.1, "dimensions_of_bonding": 3, "is_polar": false, "nearest_neighbours_Å": {"Zn–O": 1.93, "Po–O": 2.03, "Sr–O": 2.49}, "neighbours": {"Sr": "7 O at 2.49 to 2.79 Å", "Zn": "4 O (2 at 1.93 and 2 at 1.96 Å) [ZnO₄ tetrahedron, angles 95 to 117°]", "Po": "6 O (2 at 2.03, 2 at 2.05 and 2 at 2.06 Å) [PoO₆ octahedron, angles 83 to 97°]", "O1": "2 Po at 2.06 Å (139° apart) and 1 Sr at 2.49 Å", "O2": "1 Zn at 1.93 Å, 1 Po at 2.05 Å (Zn–O–Po 125°) and 2 Sr at 2.57 and 2.79 Å", "O3": "1 Zn at 1.96 Å, 1 Po at 2.03 Å (Zn–O–Po 137°) and 1 Sr at 2.55 Å"}, "shortest_distances_of_other_pairs_Å": {"Sr–Zn": 3.41, "Zn–Po": 3.53, "Sr–Po": 3.59, "Po–Po": 3.86}, "lowest_mixture_of_other_formulas": [{"formula": "Sr2ZnPoO6", "space_group": "C2/m", "share_of_atoms": 0.5, "formation_energy_eV_per_atom": -1.995, "structure_is_by_analogy": true}, {"formula": "SrPo3O8", "space_group": "C2/c", "share_of_atoms": 0.3, "formation_energy_eV_per_atom": -1.384, "structure_is_by_analogy": true}, {"formula": "ZnO", "space_group": "P6_3mc", "share_of_atoms": 0.15, "formation_energy_eV_per_atom": -1.636, "structure_is_from": "the Materials Project"}, {"formula": "O2", "space_group": "C2/m", "share_of_atoms": 0.05, "formation_energy_eV_per_atom": -0.028, "structure_is_from": "the Materials Project"}], "energy_above_that_mixture_meV_per_atom": 18}, "structure": {"cell": {"a": 6.974, "b": 9.584, "c": 7.723, "beta": 114.16}, "sites": [["Sr", "4e", 0, 0.3353, 0.25], ["Zn", "4e", 0, 0.6915, 0.25], ["Po", "4a", 0, 0, 0], ["O", "4e", 0, 0.0757, 0.25], ["O", "8f", 0.0998, 0.1979, 0.5941], ["O", "8f", 0.1944, 0.4462, 0.9193]], "relaxed_in": "r²SCAN", "before_relaxation": {"source": "a guess, made by putting other elements into another crystal's structure, with its cell estimated from like compounds, by learned potentials and a fit to DFT's volumes", "space_group": "C2/c", "cell": {"a": 6.968, "b": 9.612, "c": 7.644, "beta": 113.98}, "sites": [["Sr", "4e", 0, 0.3382, 0.25], ["Zn", "4e", 0, 0.6908, 0.25], ["Po", "4a", 0, 0, 0], ["O", "4e", 0, 0.0814, 0.25], ["O", "8f", 0.1035, 0.1971, 0.5979], ["O", "8f", 0.1932, 0.4453, 0.923]]}}, "notes_on_the_results": {"notes": ["Through its 7 O, Sr shares edges with 2 Sr, 1 Zn and 4 Po, and corners with 4 Zn. Through its 4 O, Zn shares an edge with 1 Sr, and corners with 4 Sr and 4 Po. Through its 6 O, Po shares edges with 4 Sr, and corners with 4 Zn and 2 Po (Po–O–Po 139°).", "The formation energy is relative to fcc Sr (ferromagnetic in r²SCAN, unlike the real metal; the moments lower that metal by about 8 meV per Sr atom), hcp Zn, simple cubic Po and O₂ molecules.", "The relaxed crystal is itself among the listed phases, one built by analogy with a form of SrZnTeO₅.", "No moments survive from a start with parallel spins.", "The band gap is indirect, from the zone-boundary point k = (0.5, 0.5, 0) to Γ. The least direct gap lies at Γ. Here k is in the reciprocal axes of the conventional cell."]}, "run_times": {"relaxation_and_ground_state": ["The learned potential PET-MAD, first guess at the structure, which DFT may not use (16 atoms): 14 s on 4 vCPUs (AMD EPYC).", "Our DFT code, r²SCAN single point, 2 runs (16 atoms): 12 s (30 k-points) and 40 s (45 k-points, spin-polarised) on 4 vCPUs (Intel Xeon).", "Our DFT code, r²SCAN single point (16 atoms, 180 k-points): 11 s on 16 vCPUs (Intel Xeon).", "Our DFT code, r²SCAN relaxation (16 atoms, 45 k-points, 11 steps): 41 s on 16 vCPUs (Intel Xeon).", "Our DFT code, r²SCAN single point with band energies (16 atoms, 45 k-points, bands at 108 k-points): 17 s on 16 vCPUs (Intel Xeon).", "Our DFT code, r²SCAN single point with band energies (16 atoms, 45 k-points, bands at 30 k-points): 25 s on 4 vCPUs (Intel Xeon).", "Our DFT code, r²SCAN+SOC single point with band energies (16 atoms, 30 k-points, bands at 11 k-points): 36 s on 16 vCPUs (Intel Xeon).", "Together these used 34 vCPU-minutes."]}}